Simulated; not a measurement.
{"formula": "GeTe2", "space_group": "I-42d", "property": "shifts of the vibrations at Γ with pressure", "method": {"name": "harmonic modes at Γ, from force constants by displacements in r²SCAN+rVV10, in cells with 1% less and more volume, with the shape and atoms relaxed", "program": "The DFT code, with our own scripts for the modes and their slopes", "known_error": "In our tests on 14 insulators without moments, half of 62 measured slopes, all under 10 cm⁻¹ per GPa, were met within 0.4, and nine in ten within 1.1."}, "notes": ["A Grüneisen parameter is −d ln ν/d ln V, and a slope is that times the frequency over the bulk modulus, both at zero pressure and 0 K.", "Under 50 cm⁻¹ neither a Grüneisen parameter nor a slope counts as a value, since a small error in the forces can change them much.", "In our tests, two codes' Grüneisen parameters differed by up to 0.15 for lines above 170 cm⁻¹, and mostly by up to 0.4 for those from 90 to 150, and none under 90 was compared. For a line near 90 cm⁻¹ that pressure softens fast, they were −5.9 and −4.4.", "Polar modes are taken at their transverse frequencies.", "The values leave out spin–orbit coupling.", "The remaining notes are on the crystal's structure and ground state.", "With spin–orbit coupling a gap in r²SCAN+rVV10 is usually too narrow, so it needn't be nearer the real one than the gap without."], "caution": "The crystal's structure or ground state is in some doubt; see the notes after the results.", "values": {"highest_mode_slope_cm-1_per_GPa": -1.2, "highest_mode_gruneisen_parameter": -0.07, "least_gruneisen_parameter_of_modes_from_50_cm-1": -0.4, "modes": [{"frequency_cm-1": 36, "symmetry": "E", "allowed_in": "Raman and infrared", "gruneisen_parameter": null, "slope_cm-1_per_GPa": null, "kinetic_energy_and_motion": "Te 93%"}, {"frequency_cm-1": 66, "symmetry": "A2", "allowed_in": "neither Raman nor infrared", "gruneisen_parameter": 1.0, "slope_cm-1_per_GPa": 4.9, "kinetic_energy_and_motion": "Te 100%"}, {"frequency_cm-1": 73, "symmetry": "E", "allowed_in": "Raman and infrared", "gruneisen_parameter": -0.4, "slope_cm-1_per_GPa": -2.3, "kinetic_energy_and_motion": "Te 75%, Ge 25%"}, {"frequency_cm-1": 79, "symmetry": "B2", "allowed_in": "Raman and infrared", "gruneisen_parameter": 0.8, "slope_cm-1_per_GPa": 4.8, "kinetic_energy_and_motion": "Te 81%, Ge 19%"}, {"frequency_cm-1": 109, "symmetry": "B1", "allowed_in": "Raman", "gruneisen_parameter": 0.1, "slope_cm-1_per_GPa": 0.4, "kinetic_energy_and_motion": "Te 76%, Ge 24%"}, {"frequency_cm-1": 125, "symmetry": "A1", "allowed_in": "Raman", "gruneisen_parameter": 0.3, "slope_cm-1_per_GPa": 3.2, "kinetic_energy_and_motion": "Te 100%"}, {"frequency_cm-1": 141, "symmetry": "A2", "allowed_in": "neither Raman nor infrared", "gruneisen_parameter": 0.2, "slope_cm-1_per_GPa": 1.8, "kinetic_energy_and_motion": "Te 100%"}, {"frequency_cm-1": 200, "symmetry": "B2", "allowed_in": "Raman and infrared", "gruneisen_parameter": 0.38, "slope_cm-1_per_GPa": 5.9, "kinetic_energy_and_motion": "Ge 59%, Te 41%; stretches Ge–Te"}, {"frequency_cm-1": 216, "symmetry": "E", "allowed_in": "Raman and infrared", "gruneisen_parameter": -0.09, "slope_cm-1_per_GPa": -1.5, "kinetic_energy_and_motion": "Ge 71%, Te 29%; stretches Ge–Te"}, {"frequency_cm-1": 217, "symmetry": "B1", "allowed_in": "Raman", "gruneisen_parameter": 0.55, "slope_cm-1_per_GPa": 9.1, "kinetic_energy_and_motion": "Ge 76%, Te 24%; stretches Ge–Te"}, {"frequency_cm-1": 238, "symmetry": "E", "allowed_in": "Raman and infrared", "gruneisen_parameter": -0.07, "slope_cm-1_per_GPa": -1.2, "kinetic_energy_and_motion": "Ge 74%, Te 26%; stretches Ge–Te"}], "bulk_modulus_GPa": 13, "percent_change_of_axes_for_1_percent_of_volume": {"a": 0.9, "c": -0.81}}, "structure": {"cell": {"a": 6.147, "c": 10.747}, "sites": [["Ge", "4a", 0, 0, 0], ["Te", "8d", 0.2611, 0.25, 0.125]], "relaxed_in": "r²SCAN+rVV10", "starting_structure": "a calculated one from the Alexandria database"}, "ground_state": {"method": "r²SCAN+rVV10", "program": "dft", "energy_above_hull_meV_per_atom": 25, "magnetic_order": "none"}, "notes_on_the_results": {"notes": ["A separate calculation of its harmonic spectrum, by frozen waves, found no imaginary mode at its own wavevectors.", "The remaining notes are on the crystal's structure and ground state.", "In r²SCAN+rVV10, a gap as narrow as this crystal's is often half the real one, or less."]}, "run_times": {"this_property": ["r²SCAN+rVV10 relaxation in a fixed cell, 7 runs (6 atoms, 200 k-points): from 9 s (1 step) to 20 s (3 steps) on 4 vCPUs (AMD EPYC), summing to 98 s.", "r²SCAN+rVV10 finite-difference Γ-point phonons with their ground state, 4 runs (6 atoms): from 28 s (5×5×5 k-mesh) to 80 s (432 k-points) on 16 vCPUs (AMD EPYC), summing to 4.0 min.", "Together these used 71 vCPU-minutes."]}}